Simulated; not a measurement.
{"formula": "Ti8C3As2N3", "space_group": "P-3m1", "property": "Bader charges", "method": {"name": "r²SCAN, with Bader's analysis of the density", "program": "our DFT code", "known_error": "In our tests on over 100 crystals, our DFT code's and VASP's mean charges of an element differed by 0.01 e in the median, and by about 0.3 e at most, in perchlorates, where our DFT code's match a calculation with all the electrons."}, "notes": ["Sites are numbered by element in the order of the structure's list, and are given only where an element's atoms differ by 0.05 e or more.", "A Bader charge is not an oxidation state: in a salt it's usually smaller, and in an alloy it also counts how the atoms share the space.", "Our own script averages the atoms' charges, and gives any maximum of the density on a bond between two like atoms of a non-metal or metalloid to those atoms.", "Electrons between the atoms, as in an electride, count as an atom's unless the density has a maximum there."], "values": {"mean_charges_e": {"Ti": 1.69, "C": -1.88, "As": -1.17, "N": -1.85}, "charges_of_unlike_sites_e": {"Ti1": 1.61, "Ti2": 1.57, "Ti3": 1.77, "Ti4": 1.82}, "mean_basin_volumes_Å3": {"Ti": 8.4, "C": 12.9, "As": 20.2, "N": 11.9}}, "structure": {"cell": {"a": 3.107, "c": 21.722}, "sites": [["Ti", "2c", 0, 0, 0.1658], ["Ti", "2c", 0, 0, 0.3389], ["Ti", "2d", "1/3", "2/3", 0.0554], ["Ti", "2d", "1/3", "2/3", 0.4436], ["C", "1a", 0, 0, 0], ["C", "2d", "1/3", "2/3", 0.8841], ["As", "2d", "1/3", "2/3", 0.2531], ["N", "1b", 0, 0, 0.5], ["N", "2d", "1/3", "2/3", 0.6101]], "relaxed_in": "r²SCAN", "starting_structure": "a calculated one from the Open Quantum Materials Database"}, "ground_state": {"method": "r²SCAN", "program": "our DFT code", "energy_above_hull_meV_per_atom": 69, "magnetic_order": "none"}, "run_times": {"this_property": ["Our DFT code, r²SCAN single point with Bader charges (16 atoms, 576 k-points): 10 s on 16 vCPUs (AMD EPYC)."]}}